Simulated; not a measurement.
{"property": "how strain changes a hop's barrier", "host": "monoclinic ZrO2", "formula": "ZrO2", "defect": "an interstitial Cu", "symbol": "Cu_i", "method": "Plane-wave PAW DFT, in a supercell of 144 sites with one k-point away from Γ, Gaussian smearing of 0.01 eV and no symmetry, at 0 K and without vibrations, dispersion or spin–orbit coupling. The starts are the lowest form and the highest saddle of the lowest path for long-range travel that a search with elastic bands had found in r²SCAN, without strain and with an older build. r²SCAN relaxed the atoms to 0.005 eV/Å without strain, and to 0.01 at each strain of the series. The saddle, to twice those forces, came from a minimum-mode search that tested its curvature and order once but not its ends, and was mostly followed by relaxations across that mode and our own Newton steps along it. HSE06 and PBEsol each moved the atoms again, without strain. Each method has its own lattice and elastic constants, and its cutoff's middle is 570 eV in r²SCAN, 510 eV in HSE06 and 510 eV in PBEsol. Each relaxed cell was searched for lower electronic states. A strained one starts from the unstrained structure and magnetic order, so another form may come lower under strain. Dipoles come from the stress less the perfect supercell's, averaged over the defect's own symmetry. Charged formation energies have Kumagai and Oba's correction, with r²SCAN's static permittivity and its slope in the strain. Their dipoles take the band edge's own slope, in place of the program's estimated offset. A barrier is a plain difference of energies.", "known_error": "This kind missed its check against measurements. The main methods missed five measured migration volumes, all small, by 93% of their mean size on average. Only one was in a host with a gap, germanium, where r²SCAN has the right sign but over twice the size. No saddle's anisotropy was checked. A migration volume can depend on the supercell's size, mostly in oxides and Ge. In r²SCAN a larger supercell changed 13 of 77 migration volumes by over 10% and 0.5 Å³, with a median of 19% among those. Ten of them were among the 32 in oxides, and two among the five in Ge.", "definitions": "Strain and stress are positive in tension. The conventional cell's a lies along x and its b in the plane of x and y, and tensors are listed as xx, yy, zz, yz, xz and xy. The elastic dipole is minus the formation energy's slope in the strain, with the atoms' chemical potentials fixed. The relaxation volume is that energy's slope in the pressure, where 1 Å³ is 6.24 meV/GPa. It's the crystal's change of volume at a fixed number of sites. An atom's listed neighbours are only its nearest, and may leave out bonds that are over about a tenth longer. A charged defect's values depend on where its electrons go, and have the Fermi level tied to the valence band's top unless they name the conduction band. Where a strain splits either edge, dipoles and slopes take its mean. The barrier is the saddle's energy over the lowest form's, which needn't lie beside it, and leaves out the defect's formation. The migration dipole is the saddle's less the mean over the lowest form's orientations, and a positive migration volume means that pressure raises the barrier. Under biaxial strain the crystal is a film on the named plane with a free face, and under uniaxial stress a bar along the named direction with free sides, both by linear elasticity.", "notes": ["This charge needn't be the stable one at a given Fermi level.", "Without strain, one such path runs only within one plane, or any equivalent one, and the search found none as low that spreads further."], "host_crystal": {"space_group": "P2_1/c", "a_b_c_Å": {"r²SCAN": [5.153, 5.225, 5.33], "HSE06": [5.15, 5.197, 5.323], "PBEsol": [5.128, 5.211, 5.296]}, "β_in_r²SCAN_degrees": 99.4, "volume_per_atom_Å3": {"r²SCAN": 11.8, "HSE06": 11.71, "PBEsol": 11.63}, "bulk_modulus_GPa": {"r²SCAN": 176, "HSE06": 203, "PBEsol": 170}, "elastic_constants_in_r²SCAN_GPa": {"C11": 320, "C12": 175, "C13": 88, "C15": 48, "C22": 399, "C23": 166, "C25": -6, "C33": 248, "C35": 9, "C44": 86, "C46": -10, "C55": 89, "C66": 130}, "band_gap_eV": {"r²SCAN": 4.15, "HSE06": 5.3, "PBEsol": 3.59}, "gap_under_pressure_meV_per_GPa": {"r²SCAN": 0.8, "HSE06": -3.6, "PBEsol": 6.0}}, "lowest_form": {"charge": 1, "net_spin_μB": 0, "structure_in_r²SCAN": {"point_group_within_0.1_Å": "1", "in_words": "One Cu lies between the sites, with 3 O at 1.89 to 1.97 Å and 3 Zr at 2.63 to 2.72 Å.", "nearest_atoms_Å": ["Cu 0.00 0.00 0.00", "O 0.78 1.31 -1.11", "O -1.53 -0.86 0.83", "O 1.31 -1.46 -0.18", "Zr -0.98 0.63 2.36", "Zr -0.50 -2.61 -0.43", "Zr 2.57 0.14 -0.86"]}, "Bader_charges_and_volumes_in_r²SCAN": "Cu +0.66 e and 10.0 Å³; the perfect host's O -1.34 e and 12.7 Å³; the perfect host's Zr +2.69 e and 10.0 Å³", "elastic_dipole_eV": {"r²SCAN": [4.4, 11.6, 6.9, 1.8, -1.6, -2.0], "HSE06": [5.1, 10.9, 8.7, 1.5, -2.0, -2.1], "PBEsol": [3.7, 11.1, 6.0, 1.9, -1.4, -1.9]}, "relaxation_volume_Å3": {"r²SCAN": 5.8, "HSE06": 6.3, "PBEsol": 5.3}, "relaxation_volume_with_the_Fermi_level_at_the_conduction_band_Å3": {"r²SCAN": 6.0, "HSE06": 5.7, "PBEsol": 6.2}}, "saddle": {"charge": 1, "net_spin_μB": 0, "structure_in_r²SCAN": {"point_group_within_0.1_Å": "1", "in_words": "One Cu lies between the sites, with 4 O at 1.81 to 2.06 Å and 3 Zr at 2.41 to 2.55 Å. The host's other largest moves are O by 0.33 Å.", "nearest_atoms_Å": ["Cu 0.00 0.00 0.00", "O -1.74 -0.43 -0.31", "O 1.02 -0.71 1.35", "O 1.39 0.34 -1.38", "O 0.43 1.99 0.26", "Zr -0.36 1.53 -1.82", "Zr -0.92 -1.93 1.17", "Zr 2.28 0.96 0.62"]}, "Bader_charges_and_volumes_in_r²SCAN": "Cu +0.68 e and 10.1 Å³", "elastic_dipole_eV": {"r²SCAN": [14.1, 20.9, 14.7, -7.3, 2.3, 5.1], "HSE06": [15.2, 21.4, 17.4, -8.0, 1.6, 5.5], "PBEsol": [12.9, 20.4, 13.5, -7.2, 2.7, 4.9]}, "relaxation_volume_Å3": {"r²SCAN": 12.7, "HSE06": 13.2, "PBEsol": 11.9}, "relaxation_volume_with_the_Fermi_level_at_the_conduction_band_Å3": {"r²SCAN": 12.8, "HSE06": 12.7, "PBEsol": 12.8}}, "hop": {"largest_moves_between_its_ends": "Cu by (0.4, -1.9, -2.6) Å", "barrier_eV": {"r²SCAN": 1.73, "HSE06": 1.77, "PBEsol": 1.73}, "migration_dipole_eV": {"r²SCAN": [9.7, 9.3, 7.8, -7.3, 3.9, 5.1], "HSE06": [10.1, 10.4, 8.7, -8.0, 3.6, 5.5], "PBEsol": [9.3, 9.4, 7.5, -7.2, 4.1, 4.9]}, "migration_volume_Å3": {"r²SCAN": 6.9, "HSE06": 7.0, "PBEsol": 6.6}, "slopes_of_the_barrier": {"meV_per_%_of_biaxial_strain": {"(0 0 1)": {"r²SCAN": -97, "HSE06": -108, "PBEsol": -100}}, "meV_per_%_of_strain_under_uniaxial_stress": {"[1 0 0]": {"r²SCAN": -32, "HSE06": -30, "PBEsol": -26}}}, "classical_rates_with_an_assumed_prefactor_of_1e13_per_s": {"at_400_°C": {"log10_of_hops_per_s": {"r²SCAN": 0.1, "HSE06": -0.3, "PBEsol": 0.0}, "factor_at_1_GPa_of_pressure": {"r²SCAN": 0.48, "HSE06": 0.47, "PBEsol": 0.49}, "range_of_the_methods_in_decades": 0.3}}}, "agreement_of_the_methods": "Each of the defect's volumes and slopes has 3 methods. Of the 7 that aren't close to zero, they agree on every sign, and their range is a median 10% of the largest size.", "series_in_r²SCAN": {"hydrostatic_pressure": {"volume_change_%": [-1.5, 0.0, 1.5], "pressure_GPa": [2.44, 0.0, -2.84], "lowest_form": {"mean_distance_from_Cu_to_its_3_nearest_O_Å": [1.929, 1.935, 1.943]}, "saddle": {"mean_distance_from_Cu_to_its_3_nearest_O_Å": [1.887, 1.882, 1.88]}, "barrier_eV": [1.833, 1.729, 1.608]}, "biaxial_strain_on_(0 0 1)": {"strain_%": [-2.0, -1.0, 0.0, 1.0, 2.0], "stress_GPa": [-7.99, -4.03, 0.0, 3.92, 7.67], "volume_change_per_unit_strain": 0.99, "lowest_form": {"mean_distance_from_Cu_to_its_3_nearest_O_Å": [1.949, 1.935, 1.935, 1.938, 1.943]}, "saddle": {"mean_distance_from_Cu_to_its_3_nearest_O_Å": [1.861, 1.872, 1.882, 1.891, 1.9]}, "barrier_eV": [1.912, 1.824, 1.729, 1.63, 1.527]}, "uniaxial_stress_along_[1 0 0]": {"strain_%": [-1.0, 0.0, 1.0], "stress_GPa": [-2.08, 0.0, 2.22], "volume_change_per_unit_strain": 0.52, "lowest_form": {"mean_distance_from_Cu_to_its_3_nearest_O_Å": [1.928, 1.935, 1.942]}, "saddle": {"mean_distance_from_Cu_to_its_3_nearest_O_Å": [1.885, 1.882, 1.88]}, "barrier_eV": [1.756, 1.729, 1.692]}}, "run_times": ["r²SCAN relaxation and search for lower states of the perfect supercell, in the DFT code (144 atoms): 147 s on 8 vCPUs (AMD EPYC).", "r²SCAN relaxation and search for lower states, in the DFT code (145 atoms): 384 s on 8 vCPUs (Intel Xeon).", "r²SCAN relaxations and searches for lower states under strain of the perfect supercell, in the DFT code, 3 runs (144 atoms): 333 to 593 s each on 8 vCPUs (AMD EPYC).", "r²SCAN relaxations and searches for lower states under strain, in the DFT code (145 atoms): 1,603 s on 8 vCPUs (AMD EPYC).", "r²SCAN saddle search and search for lower states, in the DFT code (145 atoms): 1,480 s on 8 vCPUs (Intel Xeon).", "r²SCAN saddle searches and searches for lower states under strain, in the DFT code (145 atoms): 4,665 s on 8 vCPUs (Intel Xeon).", "HSE06 relaxation and search for lower states of the perfect supercell, in the DFT code (144 atoms): 37 s on one H200.", "HSE06 relaxation and search for lower states, in the DFT code (145 atoms): 32 s on one H200.", "HSE06 saddle search and search for lower states, in the DFT code (145 atoms): 39 s on one H200.", "PBEsol relaxation and search for lower states of the perfect supercell, in the DFT code (144 atoms): 89 s on 8 vCPUs (AMD EPYC).", "PBEsol relaxation and search for lower states, in the DFT code (145 atoms): 128 s on 8 vCPUs (Intel Xeon).", "PBEsol saddle search and search for lower states, in the DFT code (145 atoms): 235 s on 8 vCPUs (Intel Xeon)."]}